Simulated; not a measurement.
{"material": "amorphous SiO₂/largely crystalline HfO₂ with an oxide layer of 75% U and 25% Al", "family": "dipole layers between amorphous silica and largely crystalline hafnia", "design": {"dopant": "U", "codopant": "Al", "share": 25}, "added_cations_1e14_per_cm2": {"Al": 1.81, "U": 5.44}, "method": "Learned potentials made this structure. NEP89 quenched the two films, and PET-MAD relaxed them, and then, with every mass set to 25 u, melted the middle of the stack at 5000 K, held it at 3200 K for 4.5 ps, cooled it to 1400 K in 9 ps and then to 100 K, and relaxed it. r²SCAN at 500 eV (PAW, Γ point, dipole correction) then relaxed it for up to 12 steps, towards 0.12 eV/Å. Atoms tagged 0 stayed where the potentials put them, and those tagged 2 moved as one body. The undoped stacks' and crystalline oxides' values were calculated beforehand in the DFT code, with the same PAW files. A threshold shift is the vacuum step of a blank, which is the same stack with a layer of HfO₂, less this stack's.", "check_against_measurements": "This method missed its check: for six elements, differences between mean shifts were 0.32 V off, where 0.25 was allowed and predicting no change gives 0.44. That supports a large change's direction, and not its size. The other quantities are unchecked. Measured with Al alone, in other stacks: +40 mV for each 10¹⁴/cm² (Suarez-Segovia et al., IEEE Electron Device Letters), and +0.12 V for 0.56 nm of its oxide (Zheng et al., IEEE Transactions on Electron Devices, 2022). No measured shift was compared for U.", "limits": "There is no silicon channel, gate metal or fixed charge, and the layer was put at the interface by hand. The potentials have no explicit long-range electrostatics. PET-MAD's energies favour large dipoles more than r²SCAN's do, so it probably exaggerates differences between layers. The slab's free faces can set its gap. The melt's height is fixed by an assumed volume for each oxide, which the added thickness mostly repeats.", "note": "This is one small glass. Its step scatters from glass to glass by 0.6 to 1.2 V, depending on the layer, so only the mean of many is a prediction. A state's shares are as the DFT code divides it among the atoms, and another division would give other shares.", "zero_of_the_shifts": "The blank only adds HfO₂ to HfO₂, which should shift nothing, yet its vacuum step lies 0.26 ± 0.05 V from that of the stack with no layer, for an unknown cause. So the zero of these shifts is unsure by about that much, and those from the blank were mostly more negative than the measured ones. This layer's mean shift is negative from the blank and positive from the stack with no layer, so the calculation doesn't show which way it moves a threshold.", "threshold_shift_of_all_cells_V": {"mean": -0.113, "standard_error": 0.063, "cells": 118, "mean_from_the_stack_with_no_layer": 0.161}, "r2SCAN": {"vacuum_step_hafnia_less_silica_eV": -1.669, "slab_gap_eV": 1.688, "highest_filled_state_shares": {"O": 0.94, "Si": 0.0, "Hf": 0.04, "U": 0.01, "Al": 0.0}, "lowest_empty_state_shares": {"O": 0.11, "Si": 0.0, "Hf": 0.0, "U": 0.88, "Al": 0.0}, "threshold_shift_V": 0.921, "largest_force_left_eV_per_angstrom": 0.046, "dopants": {"Al": {"effective_coordination_number": 3.93, "oxygen_bond_angstrom": 1.751, "share_of_its_oxygens_on_Si": 0.38, "share_of_its_oxygens_on_Hf": 0.5}, "U": {"effective_coordination_number": 4.43, "oxygen_bond_angstrom": 2.031, "share_of_its_oxygens_on_Si": 0.11, "share_of_its_oxygens_on_Hf": 0.68}}, "Si_O_Si_bridges": 44, "oxygens_on_one_Si": 8, "O_O_bonds": 0}, "structure_from_the_learned_potentials": {"cell_angstrom": [10.5, 10.5, 30.0], "elements": "O Si Si O Si Si O O O O O O O O Si Si O Si O O Si O Si O O O O O O O O O Si Si Si Si O Si O O O O O O O O O Si Si Si O O Si O Si Si Si O O Si O Si O O O O O O O O Si O O O O Hf O Hf Hf O O Hf O O Hf O O O O O O O O O Hf O O O O Hf Hf O Hf Hf Hf O O Hf O Hf O O Hf Hf Hf O Hf O Hf Hf O Hf O O O O O O O O O O O O Hf O O Hf O O Hf Hf O O U Al O O O O O O U O U O O O O O U O O O Al O O O U O O O U", "tags": "00111101010010011110101010000111100000111001111110000100010111100000100121211221211121122222111212121221122221222221121211111112212111122221121211111111111111111111111111111", "positions_angstrom": [[3.792, 8.636, 7.752], [7.759, 6.128, 6.019], [9.834, 1.152, 9.563], [5.966, 2.82, 15.032], [10.39, 8.785, 8.963], [1.605, 10.044, 10.89], [2.529, 9.743, 5.823], [3.859, 5.026, 9.886], [0.84, 8.974, 7.626], [9.575, 7.401, 9.01], [9.82, 1.981, 8.154], [0.315, 0.647, 6.134], [0.948, 8.748, 10.186], [5.934, 2.507, 5.728], [5.158, 8.145, 8.493], [6.96, 10.367, 11.887], [7.566, 3.917, 11.866], [3.182, 1.193, 9.182], [10.06, 6.37, 15.913], [5.305, 6.587, 8.111], [1.435, 8.753, 13.808], [7.894, 6.068, 7.63], [0.964, 3.642, 12.86], [7.062, 10.428, 5.683], [6.236, 3.205, 9.795], [6.581, 5.103, 5.571], [7.075, 1.338, 7.881], [5.059, 8.904, 5.445], [7.426, 7.683, 5.61], [5.022, 8.177, 10.089], [6.95, 8.72, 11.612], [6.454, 0.644, 10.475], [6.187, 4.274, 11.107], [0.003, 4.905, 6.158], [1.467, 10.311, 6.908], [2.9, 5.617, 5.952], [6.392, 8.9, 7.75], [5.436, 4.038, 6.036], [4.815, 3.758, 11.83], [6.208, 5.959, 11.007], [9.009, 2.228, 10.462], [0.161, 3.307, 6.004], [8.515, 2.015, 5.832], [0.964, 4.383, 14.309], [1.716, 9.616, 12.439], [0.647, 0.84, 10.516], [2.986, 2.576, 10.014], [8.945, 3.757, 11.024], [6.118, 1.653, 9.202], [7.073, 1.446, 6.262], [10.377, 5.223, 7.757], [4.625, 1.343, 8.46], [3.629, 8.592, 6.116], [8.884, 4.894, 9.85], [6.535, 8.962, 6.112], [9.963, 1.967, 6.534], [4.356, 5.309, 8.376], [2.255, 4.116, 11.977], [9.2, 5.596, 5.437], [3.438, 3.834, 10.938], [3.045, 10.484, 10.275], [5.805, 7.544, 11.389], [9.412, 10.107, 9.143], [1.372, 5.433, 5.484], [4.016, 4.548, 5.365], [2.956, 5.472, 7.577], [5.168, 4.098, 7.651], [2.117, 0.875, 7.981], [1.435, 7.155, 13.857], [3.246, 7.139, 5.544], [9.157, 5.873, 8.61], [8.499, 10.102, 18.326], [4.283, 7.456, 24.635], [8.513, 2.449, 18.297], [0.785, 10.27, 24.59], [6.783, 0.874, 18.806], [5.036, 6.235, 19.481], [0.785, 3.65, 23.1], [4.285, 8.902, 23.113], [8.321, 0.997, 20.493], [6.037, 5.065, 22.619], [9.894, 1.301, 17.267], [4.828, 6.548, 16.301], [4.297, 3.797, 20.984], [4.284, 3.649, 23.102], [7.915, 3.762, 20.959], [9.608, 7.804, 19.619], [6.037, 10.315, 22.629], [0.784, 5.015, 24.575], [7.782, 10.269, 24.59], [7.787, 5.016, 24.575], [2.535, 5.064, 22.619], [2.402, 9.308, 14.929], [4.988, 7.584, 12.786], [6.068, 7.861, 20.419], [7.782, 2.212, 24.631], [0.786, 9.314, 20.952], [7.782, 7.456, 24.634], [1.041, 1.102, 16.015], [6.034, 6.312, 24.205], [9.422, 2.642, 20.145], [4.282, 2.21, 24.633], [0.785, 8.903, 23.116], [2.649, 6.566, 20.802], [2.654, 2.945, 20.156], [2.535, 2.535, 22.818], [9.535, 7.789, 22.824], [7.784, 8.903, 23.114], [9.533, 10.315, 22.634], [6.142, 4.409, 20.028], [6.034, 7.788, 22.822], [2.534, 10.316, 22.631], [9.534, 6.31, 24.205], [9.533, 1.068, 24.214], [2.534, 6.311, 24.205], [7.982, 4.516, 15.7], [3.48, 9.738, 19.476], [0.784, 2.212, 24.63], [9.395, 6.131, 20.693], [6.034, 1.064, 24.212], [5.94, 2.507, 19.42], [5.505, 0.749, 15.152], [8.943, 2.344, 14.126], [8.947, 0.213, 15.792], [0.115, 8.905, 17.14], [0.802, 6.54, 21.147], [5.554, 9.636, 19.3], [9.533, 2.536, 22.82], [4.288, 10.268, 24.587], [7.573, 8.076, 15.085], [4.285, 5.015, 24.576], [3.442, 3.826, 14.873], [7.712, 8.9, 21.011], [0.789, 3.217, 20.936], [5.59, 7.681, 14.681], [9.535, 5.064, 22.618], [6.032, 2.536, 22.819], [7.783, 3.651, 23.101], [2.535, 7.79, 22.823], [6.132, 5.63, 14.287], [3.481, 6.102, 17.917], [2.534, 1.066, 24.213], [2.074, 5.535, 16.52], [0.784, 7.456, 24.634], [9.097, 8.367, 16.288], [1.043, 5.966, 15.072], [10.393, 3.298, 16.808], [0.927, 2.038, 13.151], [0.087, 1.056, 19.177], [9.722, 4.788, 19.23], [4.157, 8.28, 21.058], [4.268, 4.162, 17.316], [9.564, 9.752, 20.116], [2.925, 10.012, 17.701], [9.794, 0.789, 13.866], [8.533, 0.182, 12.265], [7.363, 6.292, 20.563], [10.371, 9.27, 14.161], [5.058, 9.352, 15.449], [6.359, 0.884, 16.923], [5.629, 4.547, 15.78], [2.747, 7.634, 19.042], [2.603, 5.035, 19.45], [3.625, 1.334, 15.671], [2.498, 0.022, 16.122], [10.187, 4.087, 11.974], [6.131, 0.3, 13.222], [6.936, 4.662, 18.089], [2.363, 3.21, 16.236], [3.178, 1.06, 20.12], [8.204, 6.933, 17.471], [2.201, 2.726, 18.07], [8.89, 4.834, 17.288]]}, "structure_after_r2SCAN": {"cell_angstrom": [10.5, 10.5, 30.0], "elements": "O Si Si O Si Si O O O O O O O O Si Si O Si O O Si O Si O O O O O O O O O Si Si Si Si O Si O O O O O O O O O Si Si Si O O Si O Si Si Si O O Si O Si O O O O O O O O Si O O O O Hf O Hf Hf O O Hf O O Hf O O O O O O O O O Hf O O O O Hf Hf O Hf Hf Hf O O Hf O Hf O O Hf Hf Hf O Hf O Hf Hf O Hf O O O O O O O O O O O O Hf O O Hf O O Hf Hf O O U Al O O O O O O U O U O O O O O U O O O Al O O O U O O O U", "tags": "00111101010010011110101010000111100000111001111110000100010111100000100121211221211121122222111212121221122221222221121211111112212111122221121211111111111111111111111111111", "positions_angstrom": [[3.792, 8.636, 7.752], [7.759, 6.128, 6.019], [9.784, 1.134, 9.534], [5.964, 2.799, 14.734], [10.392, 8.773, 8.952], [1.597, 10.091, 10.831], [2.529, 9.743, 5.823], [3.883, 5.056, 9.883], [0.84, 8.974, 7.626], [9.593, 7.385, 9.042], [9.82, 1.981, 8.154], [0.315, 0.647, 6.134], [0.96, 8.771, 10.173], [5.934, 2.507, 5.728], [5.158, 8.145, 8.493], [7.006, 10.236, 11.722], [7.544, 3.906, 11.853], [3.182, 1.216, 9.158], [10.036, 6.434, 15.561], [5.305, 6.587, 8.111], [1.382, 8.658, 13.63], [7.894, 6.068, 7.63], [0.979, 3.642, 12.665], [7.062, 10.428, 5.683], [6.234, 3.156, 9.791], [6.581, 5.103, 5.571], [7.075, 1.338, 7.881], [5.059, 8.904, 5.445], [7.426, 7.683, 5.61], [4.978, 8.184, 10.074], [6.981, 8.588, 11.523], [6.472, 0.546, 10.372], [6.171, 4.239, 11.075], [0.003, 4.905, 6.158], [1.467, 10.311, 6.908], [2.9, 5.617, 5.952], [6.392, 8.9, 7.75], [5.436, 4.038, 6.036], [4.798, 3.718, 11.795], [6.181, 5.914, 10.95], [8.927, 2.186, 10.433], [0.161, 3.307, 6.004], [8.515, 2.015, 5.832], [0.944, 4.357, 14.12], [1.629, 9.747, 12.411], [0.604, 0.86, 10.49], [2.966, 2.606, 9.968], [8.886, 3.727, 10.961], [6.116, 1.623, 9.176], [7.073, 1.446, 6.262], [10.377, 5.223, 7.757], [4.625, 1.343, 8.46], [3.629, 8.592, 6.116], [8.803, 4.867, 9.804], [6.535, 8.962, 6.112], [9.963, 1.967, 6.534], [4.356, 5.309, 8.376], [2.239, 4.235, 11.847], [9.2, 5.596, 5.437], [3.443, 3.854, 10.883], [3.048, 10.527, 10.274], [5.774, 7.484, 11.312], [9.398, 10.084, 9.119], [1.372, 5.433, 5.484], [4.016, 4.548, 5.365], [2.956, 5.472, 7.577], [5.168, 4.098, 7.651], [2.117, 0.875, 7.981], [1.447, 7.077, 13.475], [3.246, 7.139, 5.544], [9.157, 5.873, 8.61], [8.52, 10.098, 17.872], [4.288, 7.444, 24.148], [8.52, 2.468, 17.886], [0.791, 10.258, 24.103], [6.76, 0.858, 18.452], [5.035, 6.242, 19.025], [0.79, 3.639, 22.613], [4.291, 8.89, 22.626], [8.308, 1.006, 20.064], [6.043, 5.054, 22.131], [9.906, 1.313, 16.883], [4.86, 6.554, 16.003], [4.308, 3.827, 20.503], [4.29, 3.638, 22.615], [7.894, 3.772, 20.489], [9.618, 7.855, 19.17], [6.042, 10.304, 22.141], [0.79, 5.004, 24.088], [7.788, 10.258, 24.102], [7.792, 5.005, 24.088], [2.541, 5.052, 22.132], [2.328, 9.108, 14.812], [4.882, 7.594, 12.654], [6.047, 7.864, 19.941], [7.788, 2.2, 24.144], [0.887, 9.331, 20.43], [7.788, 7.445, 24.146], [1.008, 1.039, 15.601], [6.039, 6.3, 23.718], [9.419, 2.682, 19.717], [4.288, 2.198, 24.146], [0.79, 8.892, 22.628], [2.616, 6.585, 20.376], [2.645, 2.985, 19.695], [2.541, 2.524, 22.331], [9.54, 7.777, 22.336], [7.79, 8.891, 22.627], [9.539, 10.304, 22.146], [6.119, 4.417, 19.566], [6.039, 7.777, 22.335], [2.54, 10.305, 22.144], [9.539, 6.299, 23.718], [9.538, 1.057, 23.727], [2.54, 6.3, 23.718], [8.018, 4.442, 15.263], [3.398, 9.785, 19.164], [0.79, 2.2, 24.143], [9.38, 6.156, 20.238], [6.04, 1.053, 23.725], [5.935, 2.519, 18.958], [5.487, 0.751, 14.863], [9.044, 2.243, 13.632], [8.964, 0.278, 15.38], [0.136, 8.962, 16.806], [0.775, 6.564, 20.719], [5.502, 9.665, 18.901], [9.539, 2.525, 22.332], [4.294, 10.256, 24.1], [7.519, 8.221, 14.882], [4.291, 5.004, 24.088], [3.532, 3.878, 14.476], [7.717, 8.91, 20.523], [0.781, 3.245, 20.471], [5.567, 7.77, 14.493], [9.541, 5.052, 22.13], [6.038, 2.525, 22.332], [7.789, 3.639, 22.614], [2.541, 7.778, 22.336], [6.179, 5.724, 14.015], [3.445, 6.145, 17.527], [2.54, 1.055, 23.726], [2.061, 5.548, 16.148], [0.79, 7.444, 24.147], [9.077, 8.416, 16.044], [1.022, 5.983, 14.753], [10.374, 3.294, 16.403], [1.088, 2.056, 12.98], [0.089, 1.066, 18.792], [9.711, 4.801, 18.791], [4.147, 8.262, 20.599], [4.205, 4.137, 16.909], [9.584, 9.779, 19.72], [2.847, 10.125, 17.417], [9.943, 0.7, 13.538], [8.588, 0.021, 12.072], [7.363, 6.307, 20.083], [10.311, 9.104, 13.985], [4.909, 9.401, 15.246], [6.416, 0.848, 16.559], [5.683, 4.559, 15.432], [2.707, 7.649, 18.608], [2.588, 5.055, 19.026], [3.571, 1.348, 15.305], [2.487, -0.002, 15.797], [10.188, 4.061, 11.816], [6.166, 0.184, 13.035], [6.872, 4.624, 17.553], [2.408, 3.239, 15.814], [3.237, 1.136, 19.734], [8.203, 6.866, 17.139], [2.154, 2.71, 17.638], [8.907, 4.821, 16.854]]}, "run_times": ["melt and quench of 2 cells with the learned potential PET-MAD, 64 runs (173 atoms): 2,999 to 6,741 s each on 4 vCPUs (AMD EPYC, Intel Xeon).", "r²SCAN relaxation, 126 runs (173 atoms): 633 to 6,068 s each on 16 vCPUs (AMD EPYC, Intel Xeon).", "HSE06 single point, 4 runs (173 atoms): 687 to 966 s each on 16 vCPUs (AMD EPYC, Intel Xeon)."]}